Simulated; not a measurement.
{"formula": "ZnO", "space_group": "P6_3mc", "property": "elastic stiffness", "method": {"name": "r²SCAN, from the stresses under strains of about 1% with the atoms relaxed, at 0 K", "program": "dft", "known_error": "In our tests of r²SCAN on semiconductors and insulators without moments, the bulk modulus was typically 6% from the measured one (167 crystals), and the shear modulus 4%, mostly too high (57)."}, "notes": ["The constants are the independent ones, in Voigt's notation, with x along a and y in the plane of a and b.", "The first three moduli are a polycrystal's, as Hill's means of Reuss's and Voigt's bounds, and they give the sound speeds and the Debye temperature. The hydrostatic bulk modulus is a single crystal's, in the limit of zero pressure. The minimum conductivity is Cahill's estimate of what vibrations alone would carry in the same solid fully disordered, at high temperature, and isn't the crystal's.", "An elastically stable crystal can still have unstable vibrations.", "The remaining notes are on the crystal's structure and ground state.", "A crystal with this formula and space group has been made, but this one began from another, predicted structure, and needn't have the same arrangement of atoms.", "The gap of an oxide of Zn, Cd, In or tetravalent Sn in r²SCAN is often half the real one."], "structure": {"cell": {"a": 3.226, "c": 10.473}, "sites": [["Zn", "2a", 0, 0, 0], ["Zn", "2b", "1/3", "2/3", 0.2502], ["O", "2a", 0, 0, 0.1887], ["O", "2b", "1/3", "2/3", 0.4385]], "relaxed_in": "r²SCAN", "starting_structure": "a calculated one from the Open Quantum Materials Database"}, "values": {"bulk_modulus_GPa": 150, "shear_modulus_GPa": 41.6, "young_modulus_GPa": 114, "poisson_ratio": 0.37, "elastically_stable": true, "elastic_constants_GPa": {"C11": 210, "C12": 132, "C13": 109, "C33": 231, "C44": 36.5}, "density_g_per_cm3": 5.73, "hydrostatic_bulk_modulus_GPa": 150, "bulk_modulus_bounds_GPa": [150, 150], "shear_modulus_bounds_GPa": [40.8, 42.4], "universal_anisotropy_index": 0.2, "bulk_over_shear_modulus": 3.61, "young_moduli_along_x_y_z_GPa": [117, 117, 162], "linear_compressibilities_along_x_y_z_per_TPa": [2.21, 2.21, 2.24], "longitudinal_sound_speed_km_per_s": 5.99, "transverse_sound_speed_km_per_s": 2.7, "mean_sound_speed_km_per_s": 3.04, "debye_temperature_K": 398, "minimum_lattice_thermal_conductivity_W_per_m_K": 1.2}, "measured": ["Measured on ZnO (wurtzite, P63mc): Debye temperature 416 K (calorimetric, low-temperature limit).", "Measured on ZnO (wurtzite, P63mc): Debye temperature 415.8 K (single crystal, 293 K, from elastic constants, ultrasonic pulse).", "Measured on ZnO (wurtzite, P63mc): Poisson's ratio 0.35 (single crystal, average computed from measured stiffnesses).", "Measured on ZnO (hexagonal, P63mc): Poisson's ratio 0.358 (293 K, polycrystal average from single-crystal data).", "Measured on ZnO (wurtzite, P63mc): Poisson's ratio 0.357 (single crystal, 293 K, Hill average from single-crystal constants, ultrasonic pulse).", "Measured on ZnO (wurtzite, P63mc): Young's modulus 124 GPa (Voigt average from measured single-crystal stiffnesses).", "Measured on ZnO (wurtzite, P63mc): Young's modulus 124 GPa.", "Measured on ZnO (hexagonal, P63mc): Young's modulus 122 GPa (polycrystal, 293 K).", "Measured on ZnO (wurtzite, P63mc): bulk modulus 144 GPa (Voigt average from measured single-crystal stiffnesses).", "Measured on ZnO (zincite, P63mc): bulk modulus 139.4 GPa (polycrystal, 298 K, adiabatic, 99% dense, ultrasonic interferometry).", "Measured on ZnO (wurtzite, P63mc): bulk modulus 143 GPa.", "Measured on ZnO (zincite, P63mc): density 5.61 g/cm³.", "Measured on ZnO (hexagonal, P63mc): density 5606 kg/m³ (293 K).", "Measured on ZnO (zincite, P63mc): density 5.606 g/cm³.", "Measured on ZnO (hexagonal, point group 6mm, P63mc): longitudinal speed of sound 6400 m/s (single crystal, extensional mode).", "Measured on ZnO (zincite, P63mc): longitudinal speed of sound 6.4 km/s.", "Measured on ZnO (wurtzite, P63mc): shear modulus 46 GPa (Voigt average from measured single-crystal stiffnesses).", "Measured on ZnO (zincite, P63mc): shear modulus 46.8 GPa (single crystal, 298 K).", "Measured on ZnO (wurtzite, P63mc): shear modulus 45 GPa.", "Measured on ZnO (wurtzite, P63mc): transverse speed of sound 2945 m/s, or 2.945 km/s.", "Measured on ZnO (wurtzite, P63mc): transverse speed of sound 2945 m/s.", "Measured on ZnO (zincite, P63mc): transverse speed of sound 2.95 km/s."], "ground_state": {"method": "r²SCAN", "program": "dft", "energy_above_hull_meV_per_atom": 0, "magnetic_order": "none"}, "run_times": {"this_property": ["r²SCAN relaxation in a fixed cell for the elastic constants, 3 runs (8 atoms, 243 k-points): from 6 s (1 step) to 12 s (4 steps) on 4 vCPUs (AMD EPYC), summing to 29 s.", "r²SCAN relaxation in a fixed cell for the elastic constants, 2 runs (8 atoms, 243 k-points, 4 steps): 10 s each on 16 vCPUs (AMD EPYC).", "Together these used 7.3 vCPU-minutes."]}}